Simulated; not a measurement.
{"formula": "MgIrBi", "space_group": "F-43m", "property": "orbital make-up of the electronic states", "method": {"name": "r²SCAN, with Löwdin's projections of the states", "program": "our DFT code", "known_error": "In our tests on 61 crystals, our DFT code and VASP agreed within 0.05 eV on a centre and 1 point on a share nine times in ten, but another choice of orbitals often changes a share by 10 to 60% of itself, and typically moves a centre by 0.1 eV, or by 0.3 for an early metal's d and 0.7 for a metal's p."}, "notes": ["Our DFT code projects the states on free atoms' orbitals, made orthogonal by Löwdin's method, and our own script averages over energy, so counts and shares are approximate.", "A shell's centre is the mean energy of the middle 80% of its filled states, over all its element's atoms, and its marks are the means around their 10% and 90% points. Its count includes its share of the bonds, so a formally empty shell has one too.", "Energies are from the Fermi level, and states are counted down to −12 eV, or −17 for Bi 6s and Bi 6p. A shell may have gaps between its marks, so its centre is a mean and needn't be a level. Weight in a distant band can pull a mark far out, and the centre too.", "Densities of states are of both spins, and are converged to about 5%, except beside narrow peaks and in dips. Those at the Fermi level are averaged over about 0.1 eV, so beside a steep edge they take in its tail.", "The rest of the states lies in shells that aren't named, such as most elements' outer s, or in no orbital, as between the atoms. Most metals' empty p shells aren't projected on, so their neighbours' counts and shares take in part of that weight.", "These states are calculated without spin–orbit coupling, which would split Bi 6p and Ir 5d."], "values": {"filled_shells": {"Ir 5d": {"electrons_per_atom": 8.5, "centre_eV": -2.23, "lower_mark_eV": -4.0, "upper_mark_eV": -0.9}, "Bi 6s": {"electrons_per_atom": 1.8, "centre_eV": -11.38, "lower_mark_eV": -12.0, "upper_mark_eV": -6.1}, "Bi 6p": {"electrons_per_atom": 3.5, "centre_eV": -3.71, "lower_mark_eV": -5.5, "upper_mark_eV": -0.7}}, "states_at_the_fermi_level_per_eV_per_atom": 0.65, "mean_states_per_eV_per_atom_in_ranges_from_the_fermi_level": {"−1.5 to 0 eV": 0.6, "−0.3 to 0 eV": 0.74, "0 to 0.3 eV": 0.53, "0 to 1.5 eV": 0.37}, "shares_at_the_fermi_level_percent": {"Ir 5d": 44, "Bi 6p": 32, "Bi 6s": 6, "the rest": 18}, "states_at_the_fermi_level_per_eV_per_atom_of_its_element": {"Ir 5d": 0.85, "Bi 6s": 0.11, "Bi 6p": 0.63}}, "structure": {"cell": {"a": 6.395}, "sites": [["Mg", "4a", 0, 0, 0], ["Ir", "4c", 0.25, 0.25, 0.25], ["Bi", "4b", 0.5, 0.5, 0.5]], "relaxed_in": "r²SCAN", "starting_structure": "a calculated one from the Alexandria database"}, "ground_state": {"method": "r²SCAN", "program": "our DFT code", "energy_above_hull_meV_per_atom": 79, "magnetic_order": "none"}, "notes_on_the_results": {"notes": ["Within 1.5 eV of the Fermi level the density of states, per eV and atom and averaged over about 0.1 eV, is highest (0.96) at the lower end of that range. Within 1.5 eV of the Fermi level it is lowest (0.16) at the upper end of that range."]}, "run_times": {"this_property": ["Our DFT code, r²SCAN single point with density of states (3 atoms, 10×10×10 k-mesh, 18×18×18 k-mesh for the density of states): 13 s on 4 vCPUs (AMD EPYC)."]}}